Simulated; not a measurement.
{"formula": "Bi2MgTiO6", "space_group": "P1", "property": "electronic permittivity and Born charges", "method": {"name": "HSE06 perturbation theory, with the ions held, on the structure from r²SCAN", "program": "dft", "known_error": "In our tests of HSE06 on 19 crystals without moments, the electronic permittivity was typically 2% from the measured one, and at worst 35% too low."}, "notes": ["The indices and the reflectance, at normal incidence, hold well below the gap and above the vibrations, and the polarisability is by Clausius and Mossotti's relation. A single permittivity is a mean over directions, and the single index and the reflectance follow from the mean electronic permittivity. The principal indices are listed lowest first, and the birefringence is their spread.", "Tensors have x along a and y in the plane of a and b, and a Born tensor is that of the atom at its site's listed position, with a row for each direction of the field. An element's sites are numbered in the structure's order.", "The structure's stability wasn't tested in HSE06.", "The values leave out spin–orbit coupling.", "The remaining notes are on the crystal's structure and ground state.", "With spin–orbit coupling a gap in r²SCAN is usually too narrow, so it needn't be nearer the real one than the gap without."], "structure": {"cell": {"a": 5.42, "b": 5.426, "c": 5.935, "alpha": 62.75, "beta": 64.53, "gamma": 88.65}, "sites": [["Bi", "1a", 0, 0, 0], ["Bi", "1a", 0.4697, 0.5579, -0.0047], ["Mg", "1a", 0.3232, 0.8434, 0.4232], ["Ti", "1a", 0.8179, 0.3208, 0.409], ["O", "1a", 0.1292, 0.644, 0.3057], ["O", "1a", 0.144, 0.1694, 0.2811], ["O", "1a", 0.1557, 0.6868, 0.8373], ["O", "1a", 0.6428, 0.646, 0.3012], ["O", "1a", 0.6451, 0.1497, 0.2929], ["O", "1a", 0.6525, 0.1139, 0.7907]], "relaxed_in": "r²SCAN", "starting_structure": "a calculated one from the Alexandria database"}, "values": {"electronic_permittivity": 4.7, "refractive_index": 2.17, "principal_refractive_indices": [2.086, 2.177, 2.236], "birefringence": 0.151, "reflectance_below_the_gap": 0.136, "electronic_polarisability_Å3_per_formula_unit": 18.0, "electronic_permittivity_tensor": [[4.86, -0.12, 0.14], [-0.12, 4.84, -0.03], [0.14, -0.03, 4.39]], "born_charges_e": [{"site": "Bi1", "mean": 4.3, "tensor": [[4.19, -0.59, 0.08], [-0.39, 5.5, 0.49], [0.28, 0.35, 3.22]]}, {"site": "Bi2", "mean": 4.12, "tensor": [[5.38, -0.02, 0.2], [-0.31, 3.87, -0.64], [0.06, -0.65, 3.11]]}, {"site": "Mg", "mean": 2.35, "tensor": [[2.34, 0.06, 0.16], [0.02, 2.31, 0.21], [0.17, 0.22, 2.38]]}, {"site": "Ti", "mean": 4.26, "tensor": [[3.91, -0.05, 0.2], [0.12, 4.02, -0.25], [0.13, 0.04, 4.86]]}, {"site": "O1", "mean": -2.34, "tensor": [[-2.59, 0.27, 0.02], [0.15, -2.54, 0.09], [0.14, 0.18, -1.89]]}, {"site": "O2", "mean": -2.43, "tensor": [[-2.77, 0.1, 0.56], [-0.24, -2.71, 0.1], [0.66, -0.16, -1.83]]}, {"site": "O3", "mean": -2.43, "tensor": [[-2.7, 0.59, -0.16], [0.58, -2.62, -0.19], [-0.3, -0.31, -1.96]]}, {"site": "O4", "mean": -2.5, "tensor": [[-2.76, -0.03, -0.14], [0.26, -2.86, 0.63], [-0.21, 0.56, -1.87]]}, {"site": "O5", "mean": -2.64, "tensor": [[-2.93, -0.25, -0.52], [-0.16, -3.16, -0.77], [-0.5, -0.69, -1.84]]}, {"site": "O6", "mean": -2.7, "tensor": [[-2.08, -0.09, -0.41], [-0.04, -1.81, 0.34], [-0.43, 0.46, -4.2]]}]}, "ground_state": {"method": "r²SCAN", "program": "dft", "energy_above_hull_meV_per_atom": 25, "magnetic_order": "none"}, "notes_on_the_results": {"notes": ["The remaining notes are on the crystal's structure and ground state.", "Another structure of this formula, one from the Materials Project in space group R3, lies 11 meV per atom below the crystal.", "Without spin–orbit coupling, a wide gap in r²SCAN of an oxide of Bi is typically within about 10% of the measured edge of absorption."]}, "run_times": {"this_property": ["HSE06 single point (10 atoms, 3×3×3 k-mesh): 16 s on 16 vCPUs (Intel Xeon).", "HSE06 DFPT permittivity and Born charges with their ground state (10 atoms, 3×3×3 k-mesh, further k-points of its own for the field's response): 35 s on 16 vCPUs (Intel Xeon).", "Together these used 14 vCPU-minutes."]}}